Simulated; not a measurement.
{"formula": "SrPt3Ga4", "space_group": "P4/mmm", "property": "electric field gradients and quadrupole couplings", "method": {"name": "r²SCAN", "program": "dft", "known_error": "These runs use's own PAW data, which differ from the ground state's."}, "notes": ["The gradients are for atoms at rest. Vzz is the tensor's principal value of largest size. A coupling is the size of eQVzz/h, for the isotope's tabulated quadrupole moment Q (Stone, IAEA, INDC(NDS)-0833, 2021). A site's number counts its element's sites in the structure's order.", "Spin–orbit coupling is left out, which can move the gradients at and beside Pt. In our tests it moved some heavy elements' by next to nothing, and Bi's in Bi₂Se₃ by over half."], "caution": "Some of these results are doubtful; see the notes after them.", "structure": {"cell": {"a": 4.299, "c": 8.265}, "sites": [["Sr", "1a", 0, 0, 0], ["Pt", "1b", 0, 0, 0.5], ["Pt", "2h", 0.5, 0.5, 0.1665], ["Ga", "4i", 0, 0.5, 0.3271]], "relaxed_in": "r²SCAN", "starting_structure": "a calculated one from the Alexandria database"}, "values": {"sites": {"Sr": {"Vzz_1e21_V_per_m2": 5.69, "asymmetry": 0.0, "isotope": "87Sr", "quadrupole_coupling_size_MHz": 41.9, "highest_NQR_line_MHz": 6.99}, "Pt1": {"Vzz_1e21_V_per_m2": 7.77, "asymmetry": 0.0, "Vzz_axis": "along c"}, "Pt2": {"Vzz_1e21_V_per_m2": -4.52, "asymmetry": 0.0, "Vzz_axis": "along c (towards a neighbouring Pt)"}, "Ga": {"Vzz_1e21_V_per_m2": -1.37, "asymmetry": 0.28, "isotope": "69Ga", "quadrupole_coupling_size_MHz": 5.68, "highest_NQR_line_MHz": 2.88}}}, "ground_state": {"method": "r²SCAN", "program": "dft", "energy_above_hull_meV_per_atom": 37, "magnetic_order": "none"}, "notes_on_the_results": {"notes": ["By Löwdin's projections in the DFT code, Pt1's d orbitals hold 8.98 electrons, and dxy + dx²−y² − (dxz + dyz)/2 − dz² is −0.05, with z along the axis of Vzz; Pt2's d orbitals hold 9.06 electrons, and dxy + dx²−y² − (dxz + dyz)/2 − dz² is −0.06, with z along the axis of Vzz. These counts move charge from anions to cations, so they compare only between sites with like neighbours, and to about 0.03 electron. A positive imbalance makes Vzz more positive, but uneven p orbitals, which aren't counted, often outweigh it.", "The gradient at Pt1 and Pt2 is what is left of large parts that cancel.", "At Sr and Ga, a coarser mesh of k-points may change the gradient by up to a quarter, or by 0.04 × 10²¹ V/m² where it is small.", "We haven't compared a gradient at Pt1 and Pt2 with measurement, so the known error doesn't cover it."]}, "run_times": {"this_property": ["r²SCAN single point with electric field gradients (8 atoms, 2,560 k-points): 66 s on 4 vCPUs (Intel Xeon).", "r²SCAN single point with electric field gradients on a coarser k-mesh as a check (8 atoms, 1,210 k-points): 62 s on 4 vCPUs (Intel Xeon).", "r²SCAN single point (8 atoms, 576 k-points): 18 s on 4 vCPUs (AMD EPYC).", "Together these used 9.7 vCPU-minutes."]}}